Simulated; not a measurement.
{"formula": "Al2Sn(BO3)2F2", "space_group": "I4_1/amd", "property": "point defect", "of": {"defect": "Sb on Sn's site"}, "method": {"name": "r²SCAN supercell at one k-point, searched from several starting structures in PBEsol, relaxed in VASP, given its energies by single points in our DFT code, corrected for its size, and set against HSE06's band edges", "program": "VASP 6.6.1 for the supercells' structures, with our DFT code for their energies, our DFT code for the band edges and the permittivity, and pydefect 0.10.1 for the correction", "known_error": "Twenty donors' levels were 0.15 eV from measured ones on average, but the seven deeper than 0.1 eV were 0.4 off and the worst 1.4; formation energies were 0.5 eV off for Schottky and Frenkel pairs, nearly all in halides, and a like calculation of neutral oxygen vacancies was 0.8 eV off. All those tests but the oxygen vacancies' had VASP's energies for the supercells, and not our DFT code's. The cells weren't relaxed again in our DFT code, which would usually change the energies only slightly. A capture's relaxation and emission peak are more sensitive to that."}, "notes": ["Charges from +1 to −3 were calculated, in a supercell of 52 atoms whose images lie 9.8 Å apart. There, at one mean-value k-point, away from Γ, VASP relaxed 18 defect structures with PBEsol, and then, with r²SCAN, the best at each charge that the defect held. A relaxation stops, often at its first step in the second functional, once it is predicted to gain under 4 meV more in the first or 8 meV in the second, and that gain is counted. One that runs out of steps may have up to 50 meV left. The size correction (after Kumagai and Oba) uses a static permittivity of 4.4 to 6.1 by axis.", "The remaining notes are on the crystal's structure and ground state.", "The gap in r²SCAN is typically 20 to 30% too narrow, by our tests."], "values": {"host_band_gap_eV": 5.33, "stable_charges": [1, 0, -1, -2, -3], "further_charges_may_be_stable": true, "transition_levels": [{"charges": "+1/0", "above_valence_band_eV": 3.44, "below_conduction_band_eV": 1.89}, {"charges": "0/-1", "above_valence_band_eV": 3.77, "below_conduction_band_eV": 1.56}, {"charges": "-1/-2", "above_valence_band_eV": 4.37, "below_conduction_band_eV": 0.96}, {"charges": "-2/-3", "above_valence_band_eV": 4.94, "below_conduction_band_eV": 0.39}], "formation_energy_with_fermi_level_at_valence_band_top_eV": {"+1": -1.32, "0": 2.12, "-1": 5.89, "-2": 10.27, "-3": 15.2}, "formation_energy_with_fermi_level_in_mid_gap_eV": 1.34, "growth_for_these_energies": {"favours_the_defect": "most", "chemical_potentials_from_elements_at_0_K_eV": {"Sb": 0.0, "Sn": -0.35}, "in_equilibrium_with": ["elemental Sb", "solid AlF₃ from the Materials Project", "solid SnO₂ from the Materials Project", "solid Al₆(BO₃)₅F₃ from the Materials Project", "solid B₂O₃ from the Materials Project"]}, "unpaired_electrons": {"+1": 0, "0": 1, "-1": 2, "-2": 1, "-3": 0}, "capture_of_a_carrier": {"charge_before": 0, "captures": "hole", "zero_phonon_line_eV": 3.44, "relaxation_energy_eV": null, "mean_phonon_energy_meV": null, "huang_rhys_factor": null, "classical_barrier_to_nonradiative_capture_eV": null, "emission_peak_if_radiative_eV": null, "emission_width_at_300_K_eV": null}}, "structure": {"origin_choice": 2, "cell": {"a": 11.868, "c": 10.301}, "sites": [["Al", "16f", 0.1229, 0, 0], ["Sn", "8e", 0, 0.25, 0.1565], ["B", "16h", 0, 0.0851, 0.7761], ["O", "16h", 0, 0.0138, 0.8801], ["O", "32i", 0.0957, 0.1276, 0.72], ["F", "16g", 0.2294, 0.4794, 0.875]], "relaxed_in": "r²SCAN", "starting_structure": "a measured one from the Crystallography Open Database"}, "ground_state": {"method": "r²SCAN", "program": "our DFT code", "energy_above_hull_meV_per_atom": 0, "magnetic_order": "none"}, "notes_on_the_results": {"notes": ["Aligned by the mean electrostatic potential, HSE06's valence-band top lies 0.44 eV below r²SCAN's, and its conduction-band bottom 0.20 eV above r²SCAN's, whose gap is 4.68 eV with the supercell's settings. These values leave out spin–orbit coupling, which narrows the ground state's gap by 0.02 eV. Unless it is said below, a deep level stays put while those edges move, so its depth changes by that edge's shift.", "The formation energies and levels are from single points in our DFT code with r²SCAN, at the same k-point, on the structures that VASP relaxed: the perfect cell's and the defect's at charges of +1, 0, −1, −2 and −3. The elements' energies are our DFT code's too, as the chemical potentials are. The structures, the spins, the orbitals that decide which states count and the relaxation that follows a capture are VASP's. So are r²SCAN's own gap and band edges above, and the energy by which the perfect crystal traps a carrier, which therefore compares only roughly with the energies here.", "At a charge of +1, it has 4 O at 2.12 Å and 2 B at 2.62 Å, where Sn had 4 O at 2.26 Å and 2 B at 2.71 Å. At a charge of 0, with one unpaired electron and 72% of the atoms' spin on one Sb, it has 2 O at 2.11 Å and 2 B at 2.83 Å, where Sn had 4 O at 2.26 Å and 2 B at 2.71 Å (of which 2 O are now 2.63 Å away), and lies 0.4 Å off the site. At a charge of −1, with two unpaired electrons and 79% of the atoms' spin on one Sb, it has 2 O at 2.35 Å and 1 B at 2.81 Å, where Sn had 4 O at 2.26 Å and 2 B at 2.71 Å (of which 1 B is now 3.48 Å away and 2 O are now 3.06 Å away), and lies 0.8 Å off the site. At a charge of −2, with one unpaired electron and 90% of the atoms' spin on one Sb, it has 1 Sn at 2.71 Å, where Sn had 4 O at 2.26 Å and 2 B at 2.71 Å (of which 2 B are now 4.12 Å away and 4 O are now 3.68 to 3.72 Å away), and lies 1.8 Å off the site. At a charge of −3, it has 1 Sn at 2.54 Å, where Sn had 4 O at 2.26 Å and 2 B at 2.71 Å (of which 2 B are now 4.15 Å away and 4 O are now 3.73 Å away), and lies 1.8 Å off the site.", "At a charge of 0 the defect can capture a hole from the valence-band top, which frees 3.44 eV. The energy that the atoms then give to phonons is too sensitive to the small forces that were left on the initial structure, so it isn't given, and nor is what follows from it. Any error in HSE06's gap passes into these energies. The hole is taken from its band's edge, though by this method it first traps itself in this crystal, by 0.97 eV, which would lower the zero-phonon line by as much.", "F₂ and O₂ are taken as no richer than at 1000 K and 1 bar, and all else is at 0 K. With the Fermi level less than 1.32 eV above the valence-band top, or less than 0.26 eV below the conduction-band bottom, its energy is below zero, so it would form until it had pushed the Fermi level back.", "The size correction reaches 3.7 eV, so the energy at a charge of −2 and −3 is less sure. By this method, the last electron at a charge of −2 and −3 is bound hardly more deeply, if at all, than one that traps itself in the perfect crystal, which gains 0.88 eV with its self-interaction avoided. So it may belong or pass to the host, and those charges may not be stable. No charge more positive than +1 was calculated, so this Sb was never pentavalent, and a level may be missing low in the gap. Each charge's spin was chosen at a k-point that splits degenerate levels, and in PBEsol unless another came close there, so a higher one may be the true one. Only the nearest neighbours are listed, so longer bonds may be left out. HSE06 often makes so wide a gap too narrow, by a few tenths of an eV or, in the widest, by over 2 eV, so levels may lie further from one edge or both than is given, and one just inside the true gap may be missed. The edges' error also passes into the formation energies of charged states, and of those with a shallow or localised carrier."]}, "run_times": {"this_property": ["Our DFT code, r²SCAN single point (52 atoms, 3×3×3 k-mesh): 24 s on 4 vCPUs (AMD EPYC).", "Our DFT code, HSE06 single point (52 atoms, 2×2×2 k-mesh): 1.7 min on 16 vCPUs (AMD EPYC).", "Our DFT code, r²SCAN single point with band energies (52 atoms, 3×3×3 k-mesh, bands at 4 k-points): 11 s on 16 vCPUs (AMD EPYC).", "Our DFT code, r²SCAN DFPT Γ-point phonons, permittivity and Born charges with their ground state (52 atoms, 3×3×3 k-mesh, further k-points of its own for the field's response): 2.6 min on 16 vCPUs (AMD EPYC).", "pydefect, finite-size charge corrections, 21 runs: 2 to 3 s each on 4 vCPUs (AMD EPYC), summing to 52 s.", "Our DFT code, r²SCAN single point, 6 runs (52 atoms, 1 k-point): from 13 s (charged cell) to 52 s (spin-polarised, charged cell) on 4 vCPUs (Intel Xeon), summing to 2.4 min.", "Its runs, timed or not, include those on the perfect crystal, and any on an element, but not those behind its hull of competing phases."]}}